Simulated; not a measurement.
{"formula": "Y6MgFe2", "space_group": "Immm", "property": "electric field gradients and quadrupole couplings", "method": {"name": "r²SCAN", "program": "dft", "known_error": "In our tests on 74 crystals, none a known magnet or with a U, 83 quadrupole couplings lay typically 10% from the measured ones, but small ones can be far off, and in four salts with nearly degenerate d orbitals Fe's Mössbauer splittings were mostly 1.6 to 3 times too large."}, "notes": ["The gradients are for atoms at rest. Vzz is the tensor's principal value of largest size. A coupling is the size of eQVzz/h, for the isotope's tabulated quadrupole moment Q (Stone, IAEA, INDC(NDS)-0833, 2021). A site's number counts its element's sites in the structure's order.", "The gradients are those of the magnetic state, whose order, uneven filling of the orbitals or slight distortion can give a site a gradient or an asymmetry that the structure's symmetry forbids. Where it makes a site's atoms differ, the largest is given. An NQR line leaves out the hyperfine field of that order, which would split it.", "The remaining notes are on the crystal's structure and ground state.", "r²SCAN puts the magnetic metals Cr, Fe and Co too low in energy beside many of their compounds, so one that has been made can seem unstable, most of all where that element is among its competing phases.", "r²SCAN can give a metal moments that are too large, or that the real one lacks, and can choose the wrong order."], "caution": "Some of these results are doubtful; see the notes after them.", "structure": {"cell": {"a": 9.675, "b": 9.701, "c": 10.307}, "sites": [["Y", "8l", 0, 0.2093, 0.2313], ["Y", "8m", 0.2965, 0, 0.3111], ["Y", "8n", 0.287, 0.1864, 0], ["Mg", "2a", 0, 0, 0], ["Mg", "2c", 0.5, 0.5, 0], ["Fe", "4g", 0, 0.3786, 0], ["Fe", "4j", 0.5, 0, 0.1081]], "relaxed_in": "r²SCAN", "starting_structure": "a calculated one from the Alexandria database"}, "values": {"sites": {"Y1": {"Vzz_1e21_V_per_m2": -3.34, "asymmetry": 0.7}, "Y2": {"Vzz_1e21_V_per_m2": -3.9, "asymmetry": 0.24}, "Y3": {"Vzz_1e21_V_per_m2": -6.18, "asymmetry": 0.14}, "Mg1": {"Vzz_1e21_V_per_m2": -0.82, "asymmetry": 0.35, "Vzz_axis": "along a", "isotope": "25Mg", "quadrupole_coupling_size_MHz": 3.93, "highest_NQR_line_MHz": 1.15}, "Mg2": {"Vzz_1e21_V_per_m2": -0.29, "asymmetry": 0.99, "isotope": "25Mg", "quadrupole_coupling_size_MHz": 1.39, "highest_NQR_line_MHz": 0.369}, "Fe1": {"Vzz_1e21_V_per_m2": 4.74, "asymmetry": 0.61}, "Fe2": {"Vzz_1e21_V_per_m2": -2.28, "asymmetry": 0.17}}}, "ground_state": {"method": "r²SCAN", "program": "dft", "energy_above_hull_meV_per_atom": 58, "magnetic_order": "ferromagnetic"}, "notes_on_the_results": {"notes": ["At Y1, Y2, Y3, Fe1 and Fe2, a coarser mesh of k-points may change the gradient by up to a quarter, or by 0.04 × 10²¹ V/m² where it is small.", "Where the asymmetry is near 1, Vzz's sign and axis say little."]}, "run_times": {"this_property": ["r²SCAN single point with electric field gradients, 2 runs (18 atoms, spin-polarised): 46 s (192 k-points) and 1.9 min (500 k-points) on 16 vCPUs (AMD EPYC)."]}}